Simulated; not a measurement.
{"formula": "Cd2SnGeAs4", "space_group": "I-4", "property": "electric field gradients and quadrupole couplings", "method": {"name": "r²SCAN+rVV10", "program": "dft", "known_error": "In our tests on 74 crystals, 83 quadrupole couplings of various elements lay typically 10% from the measured ones, and within 25% four times in five, though small ones can be far off."}, "notes": ["The gradients are for atoms at rest. Vzz is the tensor's principal value of largest size. A coupling is the size of eQVzz/h, for the isotope's tabulated quadrupole moment Q (Stone, IAEA, INDC(NDS)-0833, 2021). A site's number counts its element's sites in the structure's order.", "Spin–orbit coupling is left out, which can move the gradients at and beside Sn. In our tests it moved some heavy elements' by next to nothing, and Bi's in Bi₂Se₃ by over half."], "caution": "The crystal's structure or ground state is in some doubt; see the notes after the results.", "values": {"sites": {"Cd1": {"Vzz_1e21_V_per_m2": 1.02, "asymmetry": 0.0}, "Cd2": {"Vzz_1e21_V_per_m2": 5.36, "asymmetry": 0.0}, "Sn": {"Vzz_1e21_V_per_m2": -0.23, "asymmetry": 0.0}, "Ge": {"Vzz_1e21_V_per_m2": 0.32, "asymmetry": 0.0, "isotope": "73Ge", "quadrupole_coupling_size_MHz": 1.49, "highest_NQR_line_MHz": 0.249}, "As": {"Vzz_1e21_V_per_m2": -15.8, "asymmetry": 0.77, "Vzz_axis": "at 88° to its shortest bond (to Ge)", "isotope": "75As", "quadrupole_coupling_size_MHz": 119, "highest_NQR_line_MHz": 65.1}}}, "structure": {"cell": {"a": 6.034, "c": 11.614}, "sites": [["Cd", "2a", 0, 0, 0], ["Cd", "2c", 0, 0.5, 0.25], ["Sn", "2b", 0, 0, 0.5], ["Ge", "2d", 0, 0.5, 0.75], ["As", "8g", 0.2337, 0.264, 0.6306]], "relaxed_in": "r²SCAN+rVV10", "starting_structure": "a calculated one from the Materials Project"}, "ground_state": {"method": "r²SCAN+rVV10", "program": "dft", "energy_above_hull_meV_per_atom": 3, "magnetic_order": "none"}, "notes_on_the_results": {"notes": ["By Löwdin's projections, As's p orbital along the axis of Vzz holds 1.59 electrons, and the two across it 1.20 each on average. These counts move charge from anions to cations, so they compare only between sites with like neighbours, and to about 0.03 electron. In our tests such counts followed large changes of a gradient, but not always those of about 10%.", "The remaining notes are on the crystal's structure and ground state.", "In r²SCAN+rVV10, a gap as narrow as this crystal's is often half the real one, or less."]}, "run_times": {"this_property": ["r²SCAN+rVV10 single point with electric field gradients, 2 runs (8 atoms): 18 s (972 k-points) and 28 s (2,000 k-points) on 16 vCPUs (AMD EPYC).", "r²SCAN+rVV10 single point (8 atoms, 432 k-points): 15 s on 16 vCPUs (AMD EPYC).", "Together these used 16 vCPU-minutes."]}}